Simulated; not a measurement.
{"formula": "CaAlO(BO3)", "space_group": "Ccc2", "property": "phonon spectrum", "method": {"name": "harmonic phonons by finite displacements in r²SCAN", "program": "The DFT code for the forces and phonopy 4.13 for the interpolation, with our own scripts for the force constants and sums", "known_error": "In our tests of r²SCAN on insulators without moments, the highest optical frequency at Γ, without any longitudinal shift, was typically 1.3% from the measured one (91 crystals) and the entropy at 298 K 1.2% (62), with nine in ten within about 6 and 4%, but one soft polar mode was 30% too low."}, "notes": ["The force constants are from frozen waves at 6 distinct wavevectors, on a superlattice that is at least 11 Å across.", "The LO–TO splitting is from Born charges and ε∞ found by perturbation theory with r²SCAN.", "The optical frequencies at Γ are without the shift of the longitudinal modes.", "The sums over the modes are given whether or not the crystal survives to each temperature, and leave out anharmonicity and thermal expansion.", "An instability between the calculated wavevectors could be missed, as could a weak one to a uniform strain.", "The Debye temperature is that of a Debye spectrum with the same mean frequency, and can lie far from the usual one, which rests on the sound waves.", "The dispersion's lines are in the reciprocal axes of the conventional cell, and run from Γ up to the wave that doubles the primitive cell. A point with * is interpolated, which is least sure for the lowest branches, and can make a real mode imaginary. At ζ = 0 the longitudinal modes have their shift for that direction.", "Wavevectors q are in the reciprocal axes of the conventional cell. After ≡ comes the shortest equivalent one.", "The remaining notes are on the crystal's structure and ground state.", "The gap in r²SCAN is typically 20 to 30% too narrow, by our tests."], "values": {"has_imaginary_modes": false, "highest_frequency_cm-1": 1398, "optical_frequencies_at_gamma_cm-1": [83, 89, 105, 120, 129, 130, 138, 142, 166, 168, 169, 172, 181, 187, 193, 201, 210, 216, 226, 231, 235, 238, 245, 249, 253, 257, 271, 292, 294, 294, 309, 313, 321, 324, 324, 344, 353, 354, 401, 401, 417, 419, 422, 424, 440, 485, 503, 555, 590, 652, 656, 669, 675, 687, 706, 713, 718, 739, 743, 744, 745, 758, 765, 766, 770, 819, 825, 832, 832, 995, 995, 997, 997, 1244, 1248, 1275, 1288, 1312, 1336, 1336, 1384], "highest_longitudinal_frequency_at_gamma_cm-1": 1389, "frequencies_at_zone_boundary_cm-1": {"q = (1, 0, 0) ≡ (0, 1, 0)": [45, 56, 67, 74, 115, 117, 118, 133, 134, 142, 152, 155, 167, 167, 168, 182, 183, 189, 198, 199, 212, 228, 229, 230, 238, 238, 251, 258, 258, 286, 291, 297, 301, 310, 313, 321, 326, 329, 329, 351, 380, 392, 408, 410, 413, 429, 432, 442, 503, 506, 566, 585, 653, 656, 670, 674, 687, 709, 718, 726, 735, 746, 748, 757, 759, 769, 773, 802, 819, 825, 832, 832, 989, 993, 999, 1007, 1241, 1250, 1280, 1282, 1318, 1330, 1369, 1398], "q = (1/2, 1/2, 0)": [47, 79, 90, 109, 110, 110, 119, 121, 128, 132, 134, 140, 157, 164, 171, 174, 185, 192, 194, 214, 219, 222, 226, 229, 240, 241, 247, 261, 269, 270, 286, 299, 312, 312, 318, 318, 334, 338, 338, 342, 374, 384, 400, 406, 420, 430, 435, 437, 497, 507, 576, 599, 655, 656, 670, 675, 699, 710, 714, 723, 739, 743, 749, 750, 761, 764, 769, 771, 822, 822, 832, 832, 993, 995, 998, 1008, 1244, 1247, 1282, 1283, 1314, 1358, 1366, 1396], "q = (1/2, 1/2, 1/2)": [71, 87, 98, 104, 115, 127, 129, 137, 141, 145, 151, 155, 158, 168, 178, 187, 189, 196, 199, 216, 224, 230, 238, 245, 252, 254, 272, 281, 295, 299, 299, 311, 313, 314, 321, 332, 333, 337, 344, 353, 389, 391, 395, 396, 423, 425, 429, 437, 516, 519, 531, 534, 655, 655, 655, 656, 678, 678, 690, 698, 713, 719, 720, 720, 766, 769, 780, 780, 866, 867, 873, 878, 991, 992, 993, 994, 1272, 1281, 1285, 1291, 1327, 1341, 1360, 1378], "q = (1, 0, 1/2) ≡ (0, 1, 1/2)": [74, 74, 108, 108, 109, 109, 120, 120, 152, 152, 161, 161, 167, 167, 187, 187, 190, 190, 212, 212, 226, 226, 236, 236, 266, 266, 284, 284, 288, 288, 299, 299, 305, 305, 321, 321, 333, 333, 344, 344, 395, 395, 398, 398, 422, 422, 436, 436, 521, 521, 532, 532, 655, 655, 655, 655, 685, 685, 686, 686, 716, 716, 724, 724, 769, 769, 779, 779, 862, 862, 877, 877, 990, 990, 994, 994, 1289, 1289, 1290, 1290, 1341, 1341, 1352, 1352], "q = (0, 0, 1/2)": [86, 86, 108, 108, 116, 116, 119, 119, 136, 136, 161, 161, 162, 162, 184, 184, 189, 189, 212, 212, 222, 222, 239, 239, 274, 274, 278, 278, 287, 287, 302, 302, 311, 311, 314, 314, 343, 343, 354, 354, 392, 392, 392, 392, 416, 416, 440, 440, 514, 514, 540, 540, 655, 655, 657, 657, 681, 681, 686, 686, 712, 712, 722, 722, 770, 770, 777, 777, 863, 863, 881, 881, 990, 990, 994, 994, 1273, 1273, 1322, 1322, 1324, 1324, 1356, 1356]}, "dispersion_cm-1": {"(ζ, 0, 0)": {"ζ = 0": [0, 0, 0, 83, 89, 105, 120, 129, 130, 138, 142, 166, 168, 169, 172, 181, 188, 193, 201, 210, 216, 226, 232, 235, 238, 245, 253, 257, 271, 276, 292, 294, 294, 310, 313, 321, 324, 344, 347, 353, 354, 401, 403, 417, 419, 422, 425, 441, 485, 503, 590, 604, 652, 656, 669, 687, 700, 706, 718, 721, 739, 743, 744, 745, 764, 765, 766, 770, 819, 825, 832, 832, 995, 997, 997, 1003, 1244, 1248, 1279, 1288, 1336, 1336, 1384, 1386], "ζ = 1/2*": [68, 77, 97, 100, 102, 114, 116, 122, 123, 130, 136, 138, 161, 165, 172, 173, 184, 191, 196, 212, 219, 223, 229, 231, 234, 244, 245, 266, 268, 269, 286, 299, 311, 313, 317, 319, 337, 337, 340, 341, 375, 379, 400, 406, 420, 429, 436, 438, 496, 507, 575, 604, 654, 657, 669, 679, 698, 710, 711, 723, 739, 743, 746, 752, 761, 765, 770, 770, 822, 822, 832, 832, 991, 996, 1000, 1006, 1244, 1247, 1282, 1283, 1314, 1355, 1371, 1395], "ζ = 1": [45, 56, 67, 74, 115, 117, 118, 133, 134, 142, 152, 155, 167, 167, 168, 182, 183, 189, 198, 199, 212, 228, 229, 230, 238, 238, 251, 258, 258, 286, 291, 297, 301, 310, 313, 321, 326, 329, 329, 351, 380, 392, 408, 410, 413, 429, 432, 442, 503, 506, 566, 585, 653, 656, 670, 674, 687, 709, 718, 726, 735, 746, 748, 757, 759, 769, 773, 802, 819, 825, 832, 832, 989, 993, 999, 1007, 1241, 1250, 1280, 1282, 1318, 1330, 1369, 1398]}, "(0, ζ, 0)": {"ζ = 0": [0, 0, 0, 83, 89, 105, 120, 129, 130, 138, 142, 166, 168, 169, 173, 181, 187, 193, 205, 213, 216, 226, 231, 235, 245, 249, 250, 257, 261, 271, 292, 294, 297, 309, 313, 321, 324, 324, 344, 353, 395, 401, 401, 417, 419, 422, 424, 441, 489, 503, 555, 590, 652, 656, 669, 675, 687, 713, 718, 728, 739, 744, 745, 758, 762, 765, 770, 803, 819, 825, 832, 832, 995, 995, 997, 1002, 1244, 1248, 1275, 1288, 1312, 1336, 1379, 1384], "ζ = 1/2*": [25, 44, 69, 80, 82, 116, 120, 130, 135, 138, 141, 152, 168, 173, 173, 184, 188, 193, 199, 202, 214, 230, 233, 236, 237, 240, 249, 256, 263, 276, 290, 294, 305, 310, 313, 320, 324, 328, 336, 352, 387, 393, 405, 415, 415, 426, 428, 442, 495, 506, 561, 587, 652, 656, 669, 675, 687, 711, 718, 727, 736, 746, 746, 757, 760, 767, 771, 803, 819, 825, 832, 832, 992, 994, 998, 1005, 1242, 1249, 1276, 1286, 1315, 1333, 1372, 1393], "ζ = 1": [45, 56, 67, 74, 115, 117, 118, 133, 134, 142, 152, 155, 167, 167, 168, 182, 183, 189, 198, 199, 212, 228, 229, 230, 238, 238, 251, 258, 258, 286, 291, 297, 301, 310, 313, 321, 326, 329, 329, 351, 380, 392, 408, 410, 413, 429, 432, 442, 503, 506, 566, 585, 653, 656, 670, 674, 687, 709, 718, 726, 735, 746, 748, 757, 759, 769, 773, 802, 819, 825, 832, 832, 989, 993, 999, 1007, 1241, 1250, 1280, 1282, 1318, 1330, 1369, 1398]}, "(0, 0, ζ)": {"ζ = 0": [0, 0, 0, 83, 89, 114, 120, 130, 132, 138, 142, 166, 168, 172, 181, 187, 191, 193, 201, 210, 216, 231, 233, 235, 238, 245, 249, 253, 257, 271, 292, 294, 294, 309, 313, 324, 324, 343, 353, 354, 374, 401, 401, 417, 422, 424, 429, 441, 485, 504, 555, 590, 652, 656, 669, 675, 687, 706, 713, 718, 739, 743, 744, 746, 758, 765, 766, 770, 819, 825, 832, 886, 995, 995, 997, 997, 1244, 1275, 1288, 1312, 1336, 1336, 1341, 1389], "ζ = 1/4*": [43, 55, 90, 91, 118, 127, 127, 136, 142, 142, 144, 148, 156, 172, 181, 185, 191, 197, 201, 210, 218, 226, 238, 239, 252, 262, 264, 272, 274, 276, 288, 293, 299, 304, 322, 325, 335, 345, 346, 352, 372, 377, 405, 419, 421, 423, 434, 444, 490, 512, 546, 575, 651, 655, 662, 666, 685, 699, 701, 715, 715, 719, 721, 734, 762, 769, 770, 775, 846, 846, 855, 888, 993, 994, 994, 996, 1256, 1277, 1300, 1316, 1332, 1337, 1341, 1378], "ζ = 1/2": [86, 86, 108, 108, 116, 116, 119, 119, 136, 136, 161, 161, 162, 162, 184, 184, 189, 189, 212, 212, 222, 222, 239, 239, 274, 274, 278, 278, 287, 287, 302, 302, 311, 311, 314, 314, 343, 343, 354, 354, 392, 392, 392, 392, 416, 416, 440, 440, 514, 514, 540, 540, 655, 655, 657, 657, 681, 681, 686, 686, 712, 712, 722, 722, 770, 770, 777, 777, 863, 863, 881, 881, 990, 990, 994, 994, 1273, 1273, 1322, 1322, 1324, 1324, 1356, 1356]}}, "density_of_states": {"bin_width_cm-1": 100, "percent_of_modes": [4, 18, 16, 13, 8, 4, 7, 12, 5, 4, 1, 0, 4, 5]}, "mean_frequency_cm-1": 516, "mean_frequency_by_element_cm-1": {"Ca": 219, "Al": 486, "B": 907, "O": 500}, "debye_temperature_of_the_mean_frequency_K": 990, "widest_gap_cm-1": 233, "branch_groups": [{"branches": 48, "range_cm-1": [0, 444], "kinetic_energy_percent": {"O": 57, "Ca": 25, "Al": 14}}, {"branches": 4, "range_cm-1": [485, 605], "kinetic_energy_percent": {"O": 52, "Al": 33, "B": 13}}, {"branches": 16, "range_cm-1": [651, 803], "kinetic_energy_percent": {"O": 62, "B": 21, "Al": 17}}, {"branches": 4, "range_cm-1": [819, 888], "kinetic_energy_percent": {"O": 67, "Al": 32}}, {"branches": 4, "range_cm-1": [987, 1008], "kinetic_energy_percent": {"O": 95}}, {"branches": 8, "range_cm-1": [1241, 1398], "kinetic_energy_percent": {"B": 72, "O": 28}}], "zero_point_energy_meV_per_atom": 96.0, "vibrational_free_energy_meV_per_atom": {"50 K": 96, "100 K": 95, "200 K": 88, "298 K": 75, "600 K": 5, "1000 K": -139}, "vibrational_entropy_J_per_K_mol_atoms": {"50 K": 0.8, "100 K": 3.6, "200 K": 9.9, "298 K": 15.5, "600 K": 28.6, "1000 K": 40.0}, "isochoric_heat_capacity_J_per_K_mol_atoms": {"50 K": 2.1, "100 K": 6.2, "200 K": 12.1, "298 K": 15.9, "600 K": 21.3, "1000 K": 23.4}, "isochoric_specific_heat_at_298_K_J_per_g_K": 0.782, "mean_on_site_force_constant_N_per_m": {"Ca": 133, "Al": 477, "B": 641, "O": 337}, "rms_displacement_along_one_axis_at_298_K_Å": {"Ca": 0.088, "Al": 0.079, "B": 0.088, "O": 0.102}, "rms_displacement_along_one_axis_at_0_K_Å": {"Ca": 0.048, "Al": 0.045, "B": 0.055, "O": 0.06}, "rms_displacement_by_axis_at_298_K_Å": {"Ca": {"a": 0.083, "b": 0.086, "c": 0.093}, "Al": {"a": 0.083, "b": 0.086, "c": 0.067}, "B": {"a": 0.084, "b": 0.092, "c": 0.089}, "O": {"a": 0.103, "b": 0.108, "c": 0.093}}}, "structure": {"cell": {"a": 8.259, "b": 15.232, "c": 5.751}, "sites": [["Ca", "8d", 0.1426, 0.093, 0], ["Al", "8d", 0.0136, 0.294, 0.2713], ["B", "8d", 0.2368, 0.39, 0.5342], ["O", "8d", 0.0316, 0.2332, 0.018], ["O", "8d", 0.131, 0.0579, 0.5632], ["O", "8d", 0.1511, 0.3671, 0.7316], ["O", "8d", 0.1881, 0.3611, 0.3169]], "relaxed_in": "r²SCAN", "starting_structure": "a measured one from the Crystallography Open Database"}, "ground_state": {"method": "r²SCAN", "program": "dft", "energy_above_hull_meV_per_atom": 10, "magnetic_order": "none"}, "notes_on_the_results": {"notes": ["The zone's boundary is listed only where a wave doubles the cell. The softest mode there has 53% of its kinetic energy on O, 22% on Ca and 16% on Al, and moves the atoms mostly along c. O moves furthest."]}, "run_times": {"this_property": ["r²SCAN single point (28 atoms, 48 k-points): 38 s on 4 vCPUs (AMD EPYC).", "r²SCAN single point, 189 runs: from 10 s (28 atoms, 48 k-points) to 49 s (56 atoms, 24 k-points) on 16 vCPUs (AMD EPYC), summing to 82 min.", "r²SCAN DFPT permittivity and Born charges with their ground state (28 atoms, 24 k-points, further k-points of its own for the field's response): 17 s on 16 vCPUs (AMD EPYC).", "phonopy, phonon spectrum and thermal properties from given force constants (28 atoms): 18 s on 4 vCPUs (Intel Xeon).", "phonopy, phonon density of states from given force constants (28 atoms): 6 s on 4 vCPUs (Intel Xeon).", "phonopy, phonon dispersion from given force constants (28 atoms): 2 s on 4 vCPUs (Intel Xeon).", "Together these used 22 vCPU-hours."]}}